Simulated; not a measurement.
{"formula": "Nb2Ir9Cu", "space_group": "P4/mmm", "property": "relaxed structure and formation energy", "method": {"name": "r²SCAN", "program": "dft", "known_error": "On alloys and other crystals with few anions or none in our tests, it missed measured formation enthalpies by 0.05 eV per atom and volumes by 1.5% on average. Its competing phases and elements may have used any of our builds. Put on one zero, their energies agreed within 0.13 meV per atom in nine of ten, but about one magnetic run in fifty ended in another state."}, "notes": ["A learned potential took the relaxation's first steps, and DFT finished it. No distortion of lower symmetry was looked for, except any that an order of spins or orbitals brings, so the crystal may be unstable against one.", "The values with spin–orbit coupling rest on a further run, with no atom moved. All the others leave it out.", "The hull is built from a list of measured and predicted phases of these elements, in the same method. Most of those were relaxed by a learned potential and then loosely by DFT, which in a few left the potential's cell as it was.", "In our tests the cohesive energies of 22 transition metals missed by 0.4 eV per atom on average, and a compound carries its elements' errors in proportion.", "The states at the Fermi level are averaged over about 0.1 eV.", "A label such as Ir1 counts that element's sites, in the structure's order.", "The formation energy is relative to bcc Nb, fcc Ir and fcc Cu.", "Our list of phases has no other structure of this formula, so none was compared."], "values": {"formation_energy_eV_per_atom": -0.397, "energy_above_hull_meV_per_atom": 61, "cohesive_energy_eV_per_atom": 7.14, "band_gap_eV": 0.0, "states_at_fermi_level_per_eV_per_atom": 0.72, "unenhanced_sommerfeld_coefficient_mJ_per_K2_per_mol_of_atoms": 1.69, "density_g_per_cm3": 18.91, "volume_Å3_per_atom": 14.49, "magnetic_order": "none", "formation_energy_with_spin_orbit_eV_per_atom": -0.392, "band_gap_with_spin_orbit_eV": 0.0, "states_at_fermi_level_with_spin_orbit_per_eV_per_atom": 0.72, "dimensions_of_bonding": 3, "is_polar": false, "nearest_neighbours_Å": {"Nb–Ir": 2.69, "Ir–Cu": 2.72, "Ir–Ir": 2.72}, "neighbours": {"Nb": "12 Ir (4 at 2.69, 4 at 2.74 and 4 at 2.79 Å) [cuboctahedron]", "Ir1": "8 Ir at 2.72 Å and 4 Cu at 2.74 Å [cuboctahedron]", "Ir2": "8 Ir at 2.74 Å and 4 Nb at 2.79 Å [cuboctahedron]", "Ir3": "8 Ir at 2.74 Å and 4 Nb at 2.74 Å [cuboctahedron]", "Ir4": "2 Nb at 2.69 Å, 8 Ir (2 at 2.72 and 6 at 2.74 Å) and 2 Cu at 2.72 Å [cuboctahedron]", "Cu": "12 Ir (8 at 2.72 and 4 at 2.74 Å) [cuboctahedron]"}, "shortest_distances_of_other_pairs_Å": {"Nb–Cu": 3.77, "Nb–Nb": 3.88, "Cu–Cu": 3.88}, "lowest_mixture_of_other_formulas": [{"formula": "NbIr3", "space_group": "P6_3/mmc", "share_of_atoms": 0.667, "formation_energy_eV_per_atom": -0.687, "structure_is_by_analogy": true}, {"formula": "Ir", "share_of_atoms": 0.25}, {"formula": "Cu", "share_of_atoms": 0.083}], "energy_above_that_mixture_meV_per_atom": 61}, "structure": {"cell": {"a": 3.878, "c": 11.563}, "sites": [["Nb", "2g", 0, 0, 0.3264], ["Ir", "1c", 0.5, 0.5, 0], ["Ir", "2e", 0, 0.5, 0.5], ["Ir", "2h", 0.5, 0.5, 0.3327], ["Ir", "4i", 0, 0.5, 0.1648], ["Cu", "1a", 0, 0, 0]], "relaxed_in": "r²SCAN", "before_relaxation": {"source": "a calculated one from the Alexandria database", "space_group": "P4/mmm", "cell": {"a": 3.91, "c": 11.665}, "sites": [["Nb", "2g", 0, 0, 0.3266], ["Ir", "1c", 0.5, 0.5, 0], ["Ir", "2e", 0, 0.5, 0.5], ["Ir", "2h", 0.5, 0.5, 0.3329], ["Ir", "4i", 0, 0.5, 0.1648], ["Cu", "1a", 0, 0, 0]]}}, "notes_on_the_results": {"notes": ["The NbIr₃ in the mixture lies 9 meV per atom below a measured form, which is in space group Pm-3m (COD 1538111).", "No lower state came from starting with parallel or opposed spins. The first, coarse run had moments, which died in the relaxation."]}, "run_times": {"relaxation_and_ground_state": ["The learned potential PET-MAD, first guess at the structure, which DFT may not use (12 atoms): 10 s on 4 vCPUs (AMD EPYC).", "r²SCAN single point, 18 runs (12 atoms): from 14 s (243 k-points, light settings) to 71 s (243 k-points, spin-polarised, light settings) on 4 vCPUs (Intel Xeon), summing to 8.3 min.", "r²SCAN single point, 3 runs (24 atoms, spin-polarised, light settings): from 8 s (98 k-points) to 31 s (128 k-points) on 16 vCPUs, summing to 48 s.", "r²SCAN relaxation, 3 runs (12 atoms): from 17 s (486 k-points, 3 steps) to 41 s (256 k-points, spin-polarised, 6 steps) on 16 vCPUs (Intel Xeon), summing to 88 s.", "r²SCAN single point with band energies (12 atoms, 256 k-points, bands at 126 k-points): 12 s on 16 vCPUs (Intel Xeon).", "r²SCAN single point with density of states (12 atoms, 128 k-points, 1,024-point k-mesh for the density of states): 29 s on 4 vCPUs (Intel Xeon).", "r²SCAN+SOC single point with density of states (12 atoms, 128 k-points, 1,024-point k-mesh for the density of states): 41 s on 16 vCPUs (Intel Xeon).", "Together these used 86 vCPU-minutes."]}}